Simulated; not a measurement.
{"formula": "K8Bi2Se", "space_group": "Immm", "property": "orbital make-up of the electronic states", "method": {"name": "r²SCAN+rVV10, with Löwdin's projections of the states", "program": "our DFT code", "known_error": "In our tests on 61 crystals, our DFT code and VASP agreed within 0.05 eV on a centre and 1 point on a share nine times in ten, but another choice of orbitals often changes a share by 10 to 60% of itself, and typically moves a centre by 0.1 eV, or by 0.3 for an early metal's d and 0.7 for a metal's p."}, "notes": ["Our DFT code projects the states on free atoms' orbitals, made orthogonal by Löwdin's method, and our own script averages over energy, so counts and shares are approximate.", "A shell's centre is the mean energy of the middle 80% of its filled states, over all its element's atoms, and its marks are the means around their 10% and 90% points. Its count includes its share of the bonds, so a formally empty shell has one too.", "Energies are from the valence-band top, and states are counted down to −17 eV. A shell may have gaps between its marks, so its centre is a mean and needn't be a level. Weight in a distant band can pull a mark far out, and the centre too.", "The shares of the highest filled and the lowest empty state are means over any states that are degenerate with them. Those within 0.3 eV can differ, since a flatter band nearby can outweigh that state.", "These states are calculated without spin–orbit coupling, which would split Bi 6p and Se 4p, and could mix or swap the make-up of the band edges.", "The remaining notes are on the crystal's structure and ground state.", "The ground state's two gaps alone don't show whether spin–orbit coupling has inverted the bands.", "Without spin–orbit coupling, the gap in r²SCAN+rVV10 of a compound of Pb, Bi or Po can be far wider than the real one, as it is in PbTe and Bi₂Te₃.", "With spin–orbit coupling a gap in r²SCAN+rVV10 is usually too narrow, unless the bands are inverted, so it needn't be nearer the real one than the gap without."], "caution": "Some of these results are doubtful; see the notes after them.", "structure": {"cell": {"a": 5.989, "b": 7.945, "c": 18.124}, "sites": [["K", "4g", 0, 0.2562, 0], ["K", "4i", 0, 0, 0.2], ["K", "8l", 0, 0.2464, 0.3592], ["Bi", "4j", 0.5, 0, 0.3242], ["Se", "2b", 0, 0.5, 0.5]], "relaxed_in": "r²SCAN+rVV10", "starting_structure": "a calculated one from the Alexandria database"}, "values": {"filled_shells": {"K 3p": {"electrons_per_atom": 6.0, "centre_eV": -15.01, "lower_mark_eV": -15.4, "upper_mark_eV": -14.7}, "Bi 6s": {"electrons_per_atom": 1.8, "centre_eV": -9.04, "lower_mark_eV": -9.1, "upper_mark_eV": -9.0}, "Bi 6p": {"electrons_per_atom": 4.8, "centre_eV": -0.45, "lower_mark_eV": -1.0, "upper_mark_eV": -0.1}, "Se 4p": {"electrons_per_atom": 5.4, "centre_eV": -2.04, "lower_mark_eV": -2.2, "upper_mark_eV": -1.7}}, "shares_within_0.3_eV_of_the_valence_band_top_percent": {"Bi 6p": 90, "the rest": 10}, "shares_within_0.3_eV_of_the_conduction_band_bottom_percent": {"Bi 6s": 13, "Bi 6p": 12, "Se 4p": 1, "the rest": 74}, "shares_of_the_highest_filled_state_percent": {"Bi 6p": 94, "the rest": 6}, "shares_of_the_lowest_empty_state_percent": {"Bi 6s": 15, "Bi 6p": 2, "the rest": 83}}, "ground_state": {"method": "r²SCAN+rVV10", "program": "our DFT code", "energy_above_hull_meV_per_atom": 21, "magnetic_order": "none"}, "notes_on_the_results": {"notes": ["The highest energy at which K 3p holds most of the states is −14.70 eV, and the next band begins 2.70 eV above that.", "The rest of the states lies in shells that aren't named, such as most elements' outer s, or in no orbital, as between the atoms. At the conduction-band bottom it is so large that the named shells are a poor description. Most metals' empty p shells aren't projected on, so their neighbours' counts and shares take in part of that weight."]}, "run_times": {"this_property": ["Our DFT code, r²SCAN+rVV10 single point with density of states (11 atoms, 5×5×5 k-mesh, 10×10×10 k-mesh for the density of states): 67 s on 16 vCPUs (Intel Xeon)."]}}